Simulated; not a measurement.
{"formula": "K2ReF6", "space_group": "P-3m1", "property": "dielectric response", "method": {"name": "r²SCAN finite displacements for the vibrations and the Born charges, by forces and Berry phases, and HSE06 perturbation theory for the electronic permittivity, at 0 K, in its magnetic order and averaged over that order's domains", "program": "our DFT code", "known_error": "In our tests of this method on magnetic insulators in which HSE06 gave a value, most of them with a U, the electronic permittivity was typically 5% from the measured one (12 crystals, whose mean errors reached 10%), and the static one typically 7% (15, many measured at room temperature, whose mean errors reached 21%), but no tested crystal had a moment on a 4d or 5d metal."}, "notes": ["Perturbation theory here doesn't take r²SCAN with spin, so the electronic permittivity is HSE06's, on the same structure.", "The indices and the reflectance, at normal incidence, hold well below the gap and above the vibrations, and the polarisability is by Clausius and Mossotti's relation. A single permittivity is a mean over directions, and the single index and the reflectance follow from the mean electronic permittivity. The principal indices are listed lowest first, and the birefringence is their spread.", "Tensors have x along a and y in the plane of a and b, and a Born tensor is that of the atom at its site's listed position, with a row for each direction of the field.", "The listed frequencies are harmonic, at Γ and transverse, with each degenerate set given once. Stability away from Γ wasn't calculated.", "The values leave out spin–orbit coupling.", "The remaining notes are on the crystal's structure and ground state.", "With spin–orbit coupling a gap in r²SCAN is usually too narrow, so it needn't be nearer the real one than the gap without.", "The magnetic orders were compared without spin–orbit coupling, which is strong on Re, and can change which is lowest.", "r²SCAN can choose the wrong magnetic order, or give one to a crystal that really has none."], "caution": "Some of these results are doubtful; see the notes after them.", "structure": {"cell": {"a": 5.851, "c": 4.523}, "sites": [["K", "2d", "1/3", "2/3", 0.2909], ["Re", "1a", 0, 0, 0], ["F", "6i", 0.164, 0.836, 0.7699]], "relaxed_in": "r²SCAN", "starting_structure": "a measured one from the Crystallography Open Database"}, "values": {"static_permittivity": 6.47, "electronic_permittivity": 2.18, "ionic_permittivity": 4.29, "refractive_index": 1.48, "principal_refractive_indices": [1.462, 1.484, 1.484], "birefringence": 0.022, "reflectance_below_the_gap": 0.037, "electronic_polarisability_Å3_per_formula_unit": 9.04, "static_permittivity_tensor": [[6.71, 0, 0], [0, 6.71, 0], [0, 0, 5.99]], "electronic_permittivity_tensor": [[2.2, 0, 0], [0, 2.2, 0], [0, 0, 2.14]], "born_charges_e": [{"site": "K", "mean": 1.25, "tensor": [[1.27, 0, 0], [0, 1.27, 0], [0, 0, 1.23]]}, {"site": "Re", "mean": 3.66, "tensor": [[3.8, 0, 0], [0, 3.8, 0], [0, 0, 3.39]]}, {"site": "F", "mean": -1.03, "tensor": [[-1.27, 0.37, 0.46], [0.37, -0.84, -0.26], [0.5, -0.29, -0.97]]}], "infrared_active_frequencies_cm-1": [106, 111, 204, 205, 248, 528, 530], "permittivity_that_each_adds": [0.89, 2.42, 0.23, 0.01, 0.18, 0.17, 0.39], "other_optical_frequencies_cm-1": [12, 92, 111, 121, 206, 221, 231, 535, 617], "highest_polar_longitudinal_frequency_cm-1": 602}, "measured": ["The measured highest Raman-active phonon that isn't an LO mode is 624 cm⁻¹, at room temperature, by Raman spectroscopy, on a single crystal (Louis-Jean et al., Acta Crystallographica Section E: Crystallographic Communications, 2018).", "A measured frequency includes anharmonicity, which a harmonic one leaves out, and a mode that the measurement doesn't see can lie higher.", "Measured: highest zone-centre phonon 624 cm⁻¹ (295 K, Raman spectroscopy)."], "ground_state": {"method": "r²SCAN", "program": "our DFT code", "energy_above_hull_meV_per_atom": 0, "magnetic_order": "antiferromagnetic"}, "notes_on_the_results": {"notes": ["Of the 4.29 that the ions add to the mean permittivity, 2.42 comes from the vibration at 111 cm⁻¹ (kinetic energy 79% K, 11% F and 10% Re), 0.89 from that at 106 cm⁻¹ (79% K and 16% Re) and 0.39 from that at 530 cm⁻¹ (81% F and 19% Re). The polar vibrations' mean frequency, weighted by what each adds and taken over inverse squares, is 122 cm⁻¹.", "The lowest optical vibration's kinetic energy is 100% F, and the highest one's 100% F.", "The lowest frequency is too near zero to tell whether the crystal would distort, since for such a vibration a real one under 20 cm⁻¹ can't be told from an imaginary one.", "The structure's symmetry forbids piezoelectricity.", "For comparison, the crystal was relaxed again and calculated wholly in PBEsol, with a U of 2.5 eV on Re. Its volume there is 1.4% larger. Its gap on the k-mesh is then 3.04 eV. That gives a mean electronic permittivity of 2.31 and no firm static one, with the lowest vibration at 37i cm⁻¹. That relaxation, and any run in PBEsol with phonons or Berry phases, count in this record's times, but not in its values.", "The remaining notes are on the crystal's structure and ground state.", "Only estimates put some other structures of this formula higher, so one may still be lower. They rest partly on stored DFT results in our DFT code's r²SCAN+rVV10 and VASP's r²SCAN, shifted by a fit to the scale of our DFT code's r²SCAN, and partly on a structure that a learned potential relaxed, and DFT didn't.", "Without a U, the gap in r²SCAN of a compound with moments on an open d shell can be several times too narrow."]}, "run_times": {"this_property": ["Our DFT code, r²SCAN finite-difference Γ-point phonons with their ground state (18 atoms, 60 k-points, spin-polarised): 2.2 min on 16 vCPUs (AMD EPYC).", "Our DFT code, r²SCAN single point with Berry-phase polarisation, 17 runs (18 atoms, 5×5×5 k-mesh, spin-polarised): 12 to 33 s each on 16 vCPUs, summing to 6.5 min.", "Our DFT code, HSE06 single point (18 atoms, 18 k-points, spin-polarised): 16 s on 16 vCPUs (AMD EPYC).", "Our DFT code, HSE06 DFPT permittivity and Born charges with their ground state (18 atoms, 18 k-points, further k-points of its own for the field's response, spin-polarised): 1.9 min on 32 vCPUs (AMD EPYC).", "Our DFT code, PBEsol+U single point (18 atoms, 36 k-points, spin-polarised): 11 s on 4 vCPUs (AMD EPYC).", "Our DFT code, PBEsol+U single point (18 atoms, 160 k-points, spin-polarised): 10 s on 16 vCPUs (AMD EPYC).", "Our DFT code, PBEsol+U relaxation (18 atoms, 36 k-points, spin-polarised, 5 steps): 8 s on 16 vCPUs (AMD EPYC).", "Our DFT code, PBEsol+U single point with band energies, 2 runs (18 atoms, 160 k-points, spin-polarised): 17 s (bands at 84 k-points) and 17 s (bands at 53 k-points) on 16 vCPUs (AMD EPYC).", "Our DFT code, PBEsol+U DFPT Γ-point phonons, permittivity and Born charges with their ground state (18 atoms, 36 k-points, further k-points of its own for the field's response, spin-polarised): 47 s on 16 vCPUs (AMD EPYC).", "Together these used 3.9 vCPU-hours."]}}